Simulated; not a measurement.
{"formula": "ZnIn2S4", "space_group": "Fd-3m", "property": "point defect", "of": {"defect": "Mg on In's site"}, "method": {"name": "r²SCAN supercell at one k-point, searched from several starting structures in PBEsol, corrected for its size, and set against HSE06's band edges", "program": "VASP 6.6.1, with our DFT code for the band edges and the permittivity, and pydefect 0.10.1 for the correction", "known_error": "Twenty-four acceptors' levels were 0.26 eV from measured ones on average, and mostly too deep, and localised holes were up to 0.8 eV too deep; formation energies were 0.5 eV off for Schottky and Frenkel pairs, nearly all in halides, and a like calculation of neutral oxygen vacancies was 0.8 eV off."}, "notes": ["Only the nearest neighbours are listed, so longer bonds may be left out.", "The remaining notes are on the crystal's structure and ground state.", "The gap in r²SCAN is typically 20 to 30% too narrow, by our tests."], "caution": "Some of these results are doubtful; see the notes after them.", "values": {"host_band_gap_eV": 2.36, "stable_charges": [0, -1], "further_charges_may_be_stable": true, "transition_levels": [{"charges": "0/-1", "above_valence_band_eV": 0.39, "below_conduction_band_eV": 1.97}], "formation_energy_with_fermi_level_at_valence_band_top_eV": {"+1": 1.45, "0": 1.42, "-1": 1.81}, "formation_energy_with_fermi_level_in_mid_gap_eV": 0.63, "growth_for_these_energies": {"favours_the_defect": "most", "chemical_potentials_from_elements_at_0_K_eV": {"Mg": -3.49, "In": -1.92}, "in_equilibrium_with": ["elemental S", "solid In₂S₃ from the Materials Project", "solid MgIn₂S₄ from the Materials Project"]}, "unpaired_electrons": {"0": 1, "-1": 0}}, "structure": {"origin_choice": 2, "cell": {"a": 10.641}, "sites": [["Zn", "8a", 0.125, 0.125, 0.125], ["In", "16d", 0.5, 0.5, 0.5], ["S", "32e", 0.254, 0.254, 0.254]], "relaxed_in": "r²SCAN", "starting_structure": "a calculated one from the Materials Project"}, "ground_state": {"method": "r²SCAN", "program": "our DFT code", "energy_above_hull_meV_per_atom": 0, "magnetic_order": "none"}, "notes_on_the_results": {"notes": ["Charges from +3 to −1 were calculated, in a supercell of 56 atoms whose images lie 10.6 Å apart. There, at one mean-value k-point, away from Γ, VASP relaxed 14 defect structures with PBEsol, and then, with r²SCAN, the best at each charge that the defect held. A relaxation stops, often at its first step in the second functional, once it is predicted to gain under 4 meV more in the first or 8 meV in the second, and that gain is counted. One that runs out of steps may have up to 50 meV left. The size correction (after Kumagai and Oba) uses a static permittivity of 13.0.", "Aligned by the mean electrostatic potential, HSE06's valence-band top lies 0.37 eV below r²SCAN's, and its conduction-band bottom 0.12 eV above r²SCAN's, whose gap is 1.87 eV with the supercell's settings. Unless it is said below, a deep level stays put while those edges move, so its depth changes by that edge's shift.", "At the level (0/−1) the hole is localised on a single S (one with 2 In, 1 Mg and 1 Zn neighbours), though it is at the point of spreading. Its energy is taken from the orbital that it empties, in the distorted cell with that orbital filled, since r²SCAN would spread it out, and moves with the valence-band top from r²SCAN to HSE06. In our tests holes that spread this far over their neighbours came out 0.2 to 0.3 eV too deep in a cell of the usual size. It isn't known whether the defect can turn positive, since no starting structure put a second hole into the first one's distortion.", "At a charge of −1, it has 6 S at 2.57 Å, where In had 6 S at 2.62 Å. At a charge of 0 the defect has the localised hole. 44% of its orbital is on one S, with 22% in all on two more S nearby. The first S's bond to Zn, of 2.34 Å, lengthens by 0.04 Å, its bond to Mg, of 2.57 Å, lengthens by 0.21 Å, and its 2 bonds to In, of 2.60 Å, lengthen by between 0.06 and 0.23 Å.", "At a charge of +1 it or the atoms near it can rearrange, but the best such structure that was found misses being stable by 0.04 eV where it comes nearest: it has 6 S at 2.43 to 2.72 Å, where In had 6 S at 2.62 Å, and lies 0.5 Å off the site, and 2 S atoms have moved 0.7 to 0.8 Å towards the defect's site, and two S have formed a bond of 2.17 Å.", "The following capture's numbers are only for information, and aren't settled, since the carrier is loosely trapped, and in GaN such a one's emission came out 0.8 eV too low. At a charge of 0 the defect can capture an electron from the conduction-band bottom, which frees 1.97 eV. The atoms then move, by 3.0 amu^½ Å in mass-weighted distance, and give 0.48 eV to phonons, so the emission peaks at 1.49 eV. Of that relaxation, 0.13 eV is the correction for the cell's size, mostly for the ions' polarisation beyond it. The motion and its forces are only those within the cell. By the forces that set off that motion, the phonons' mean energy is 25 meV, and so the Huang–Rhys factor is 19. That makes the band 0.26 eV wide at half its height in the cold, and 0.38 eV at 300 K. The two states' parabolas cross 1.2 eV up, which is the classical barrier to capture without light. Any error in HSE06's gap passes into these energies.", "With the Fermi level less than 0.55 eV below the conduction-band bottom its energy is below zero, so it would form until it had pushed the Fermi level back."]}, "run_times": {"this_property": ["Our DFT code, r²SCAN single point (14 atoms, 3×3×3 k-mesh): 7 s on 4 vCPUs (Intel Xeon).", "Our DFT code, HSE06 single point with band energies (14 atoms, 3×3×3 k-mesh, bands at 1 k-point): 37 s on 16 vCPUs (Intel Xeon).", "Our DFT code, r²SCAN single point with band energies (14 atoms, 4×4×4 k-mesh, bands at 4 k-points): 8 s on 4 vCPUs (Intel Xeon).", "Our DFT code, r²SCAN DFPT Γ-point phonons, permittivity and Born charges with their ground state (14 atoms, 4×4×4 k-mesh, further k-points of its own for the field's response): 37 s on 16 vCPUs (AMD EPYC).", "pydefect, finite-size charge corrections, 19 runs: 2 to 4 s each on 4 vCPUs, summing to 54 s.", "Its runs, timed or not, include those on the perfect crystal, and any on an element, but not those behind its hull of competing phases."]}}